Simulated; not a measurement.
{"formula": "Cs2U3WO12", "space_group": "C2/m", "property": "refractive index and optical absorption", "method": {"name": "r²SCAN+U by independent particles, moved to HSE06's gap, without excitons, local fields, phonons or spin–orbit coupling", "program": "dft", "known_error": "We have no test on magnets, and in our tests on 54 other crystals with direct gaps over 1.2 eV, it missed the refractive index measured below the gap by 3% on average."}, "notes": ["In a magnet one shift for all transitions is crude, and those within an ion's own shell, which colour many such crystals, are missing. With uranium, spin–orbit coupling could lower the edge by anything from almost nothing to about 1.2 eV, and no value from this spectrum is corrected for that. If p, d or f levels of uranium and W form a band edge, spin–orbit coupling mixes them, which can brighten a weak or forbidden transition, though not one that parity forbids, and can shrink the spread between polarisations. r²SCAN+U misplaces the f levels of uranium, so the transitions from or to them are unreliable.", "Spin–orbit coupling, which is left out, splits a partly filled f shell, and may change the gap and this spectrum markedly.", "The onsets share the error of HSE06's gap. We have no test on such magnets, and in our tests on four magnetic dioxides of actinides HSE06 missed the measured gap by 0.3 eV on average.", "The remaining notes are on the crystal's structure and ground state.", "The ground state's moments on uranium are the spins alone, without the orbital moments that spin–orbit coupling brings. The real moments on uranium, and their order, may be quite different, or they may vanish.", "In our tests on UO₂, CeO₂ and CeF₃, the gap in r²SCAN+U was about 1 to 3 eV too narrow (against the measured gaps in Chen and Kaltsoyannis, J. Phys. Chem. C 126, 11426, 2022; Lukens et al., Chemical Science, 2023; and Itoh et al., Journal of Luminescence, 2009).", "With spin–orbit coupling a gap in r²SCAN+U is usually too narrow, so it needn't be nearer the real one than the gap without.", "r²SCAN+U can choose the wrong magnetic order, or give one to a crystal that really has none.", "With a U, an order of the d orbitals can distort a crystal far more than it really does."], "caution": "The crystal's structure or ground state is in some doubt; see the notes after the results.", "values": {"refractive_index_at_long_wavelengths": 1.99, "electronic_permittivity": 3.97, "refractive_index_at_589_nm": 2.05, "refractive_index_at_589_nm_by_polarisation": {"at 10° from c": 2.04, "nearly perpendicular to the bc plane": 2.05, "along b": 2.06}, "birefringence_at_long_wavelengths": 0.025, "birefringence_at_589_nm": 0.021, "abbe_number": 22, "onset_of_direct_absorption_at_1_per_μm_eV": 2.91, "onset_above_band_gap_eV": 0.0, "onset_of_direct_absorption_at_10_per_μm_eV": 4.53, "direct_absorption_at_589_nm_per_μm": 0, "efficiency_of_an_ideal_solar_cell_0.5_μm_thick_by_direct_absorption_percent": 0.6}, "structure": {"cell": {"a": 13.225, "b": 7.839, "c": 7.744, "beta": 123.69}, "sites": [["Cs", "4i", 0.374, 0, 0.1331], ["U", "2a", 0, 0, 0], ["U", "4f", 0.25, 0.25, 0.5], ["W", "2c", 0, 0, 0.5], ["O", "4i", 0.0547, 0, 0.7864], ["O", "4i", 0.3224, 0, 0.565], ["O", "8j", 0.1167, 0.1743, 0.5602], ["O", "8j", 0.1256, 0.1856, 0.1712]], "relaxed_in": "r²SCAN+U (U = 1 eV on uranium and 3 eV on W)", "starting_structure": "a calculated one from the Alexandria database"}, "ground_state": {"method": "r²SCAN+U", "program": "dft", "energy_above_hull_meV_per_atom": 4, "magnetic_order": "antiferromagnetic"}, "notes_on_the_results": {"notes": ["Every transition is moved up by 1.40 eV, which makes the least direct gap 2.91 eV, as in HSE06. That is also its band gap.", "The transition across r²SCAN+U's least direct gap is forbidden or nearly so: its Kane energy 2|p|²/m is under 0.01 eV. The first transition at that point whose mean Kane energy is 1 eV or more lies 2.39 eV higher.", "Some polarisation reaches 1 per μm at 2.91 eV, and each has done so by 4.12 eV. But they don't all reach it at once until 4.29 eV.", "Up to 10 eV, the mean ε₂, smoothed by 0.1 eV, has a peak of 4.7 at 5.7 eV.", "Sunlight (AM1.5G) offers 2.4 mA/cm² above the band gap of 2.91 eV, of which a film 500 nm thick on a mirror, with no reflection at its front, absorbs 0.3. With only the radiative loss of a perfect absorber with that gap, a film's efficiency would be 0.6%.", "The remaining notes are on the crystal's structure and ground state.", "The crystal's relaxation began in space group R-3m with 18 atoms in the primitive cell, and didn't keep that symmetry.", "The ground state's band edges weren't searched for again with spin–orbit coupling, so its gap with that may be too wide."]}, "run_times": {"this_property": ["HSE06 single point with band energies, 2 runs (36 atoms, 15 k-points, bands at 5 k-points, spin-polarised): 9.1 to 9.6 min each on 32 vCPUs.", "PBEsol+U single point, 2 runs (36 atoms, 4 k-points, spin-polarised): 54 to 79 s each on 4 vCPUs (Intel Xeon).", "PBEsol+U search for the lowest filling of the orbitals (36 atoms, 4 k-points, spin-polarised, light settings): 2.9 min on 4 vCPUs (Intel Xeon).", "r²SCAN+U single point with independent-particle optics, 2 runs (36 atoms, 64 k-points, spin-polarised): 98 s (1 k-point for the optics, 138 empty bands) and 50 min (213 empty bands, k·p interpolation between the k-points) on 16 vCPUs (Intel Xeon).", "Together these used 24 vCPU-hours."]}}